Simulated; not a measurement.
{"formula": "Cs2HgO2", "space_group": "I4/mmm", "property": "lattice thermal conductivity", "of": {"temperature_K": 600}, "method": {"name": "the phonons' Boltzmann equation with three-phonon, four-phonon and isotope scattering, and wave-like tunnelling between branches, on forces from r²SCAN+rVV10", "program": "The DFT code, phono3py 4.13 and FourPhonon 1.3, with our own scripts for the force constants", "known_error": "In our tests near 300 K, some in PBEsol, crystals that were too anharmonic for this method or had imaginary modes came out at 0.3 to 4 times the measured value."}, "notes": ["Wavevectors q are in the reciprocal axes of the conventional cell.", "The values leave out spin–orbit coupling.", "The remaining notes are on the crystal's structure and ground state.", "The gap in r²SCAN+rVV10 is typically 20 to 30% too narrow, by our tests."], "caution": "Some of these results are doubtful; see the notes after them.", "structure": {"cell": {"a": 4.347, "c": 14.501}, "sites": [["Cs", "4e", 0, 0, 0.3355], ["Hg", "2a", 0, 0, 0], ["O", "4e", 0, 0, 0.1354]], "relaxed_in": "r²SCAN+rVV10", "starting_structure": "a measured one from the Crystallography Open Database"}, "values": {"conductivity_W_per_m_K": null}, "ground_state": {"method": "r²SCAN+rVV10", "program": "dft", "energy_above_hull_meV_per_atom": 0, "magnetic_order": "none"}, "notes_on_the_results": {"notes": ["The conductivity isn't settled, since in displacements as large as thermal motion's at 600 K the cubic forces are 33.3% of the harmonic ones, and we trust force constants of the lattice at rest only up to 30%. The fitted force constants give no imaginary phonon.", "Its phonons' widths are on average 14.2% of their frequencies, where we trust this perturbation theory only up to 8%. Without four-phonon scattering, whose calculated rates are unsure once they are so high, the mean width would be 8.0%. The solution itself came to 0.84 W/(m K), as a mean over directions. That and the figures below may be far off, and count as no values. In our tests, crystals that were too anharmonic mostly came out at 0.4 to 0.9 times their measured conductivities, but CuI at 4 times. The force constants were fitted to the forces in 102 randomly displaced supercells, with Born charges found by perturbation theory with r²SCAN.", "By direction, the solution came to 0.63 W/(m K) in the plane of a and b, and 1.27 along c.", "The heat capacity is 1.47 MJ/(m³ K). In displacements as large as classical thermal motion's, the cubic forces are 33% of the harmonic ones. The strongest bonds set that figure, which says little of a loosely held atom. Over all the modes, most of which carry little heat, the phonons' widths are on average 14.2% of their frequencies, and would be 8.0% without four-phonon scattering. Four-phonon collisions make 26% of the scattering of those that carry the heat.", "Half of the heat is carried by phonons below 34 cm⁻¹, and nine tenths below 81, in a spectrum that reaches 684 and whose widest gap runs from 271 to 605. Half is carried by free paths of over 4.1 nm, in modes that hold 4.5% of the heat capacity. Half is carried by phonons that are faster than 1.3 km/s, and half by those that live longer than 3.1 ps. These medians follow whichever modes still carry the heat, so more scattering can raise them. Those figures are of the mean over directions. In the worst one, half of the heat is carried by modes that hold 1.9% of the heat capacity, and the carriers' velocities have a median component that way of 0.97 km/s, and their lifetimes a median of 3.4 ps. In the best, those are 3.2%, 1.1 km/s and 3.0 ps.", "By frequency, in steps of 25 cm⁻¹ from zero, the shares of the heat are 34, 41, 15, 2, 0, 0, 1, 1, 0 and 2%, with 4% above 250. By branch, counted from the lowest at each wavevector, the first 6 carry 30, 21, 24, 5, 5 and 2%, and the other 9 together 12%.", "These are the 8 modes with the largest shares of the heat on this mesh of 2,890 wavevectors, each with its number of equivalent wavevectors, its frequency, speed and lifetime, and their joint share: branch 3 at q = (1/17, 0, 1/5), ×8, 18 cm⁻¹, 2.9 km/s, 18 ps, 3.0%; branch 3 at q = (1/17, 0, 0), ×4, 11 cm⁻¹, 2.3 km/s, 33 ps, 2.1%; branch 3 at q = (0, 0, 1/5), ×2, 15 cm⁻¹, 3.2 km/s, 22 ps, 1.4%; branch 1 at q = (1/17, 1/17, 0), ×4, 6 cm⁻¹, 0.95 km/s, 150 ps, 1.3%; branch 1 at q = (1/17, 0, 0), ×4, 5 cm⁻¹, 1.1 km/s, 86 ps, 1.2%; branch 1 at q = (1/17, 1/17, 1/5), ×8, 8 cm⁻¹, 1.1 km/s, 53 ps, 1.1%; branch 3 at q = (1/17, 1/17, 1/5), ×8, 21 cm⁻¹, 2.7 km/s, 8.0 ps, 1.1%; branch 3 at q = (2/17, 0, 1/5), ×8, 25 cm⁻¹, 2.5 km/s, 9.0 ps, 0.9%. The modes nearest Γ also stand for the longer waves that the mesh misses, so their shares, and those of the lowest frequencies, depend on the mesh. The four-phonon rates are sampled at random, so the lifetime and share of a mode that is scattered mostly that way can be far off.", "It would be 55% higher without four-phonon scattering, the same with one isotope of each element, and the same by relaxation times. The rise without four-phonon scattering is more than those collisions' share suggests, partly since it rests on modes with little other scattering, which are sampled coarsely. Tunnelling between modes gives 23% of it, or 0.20 W/(m K), which is left out of the shares of the heat above. Our own correction for the longest sound waves, which phono3py's mesh samples poorly, gives 5% of the conductivity. In grains of 100 nm, whose walls scatter every phonon, it is 0.77 W/(m K), or 92% as much. That includes 0.20 W/(m K) of tunnelling, which was calculated again with the walls' scattering added to the modes' widths. Of the heat in those grains, tunnelling aside, half is carried below 37 cm⁻¹ and nine tenths below 87, and the lowest three branches carry 72%. With tunnelling, the conductivity within such a grain is 0.57 W/(m K) along a, 0.57 along b and 1.18 along c. Tunnelling isn't calculated again for the mean values without four-phonon scattering and with one isotope of each element, but is held at 0.20 W/(m K).", "By the fitted force constants, the lowest optical mode at Γ is 50 cm⁻¹, moving the atoms mostly perpendicular to c, with 84% of its kinetic energy on Cs and 16% on O; and the lowest mode of the waves that double the cell, at the zone-boundary point q = (0, 0, 1), is 26 cm⁻¹, moving the atoms mostly perpendicular to c, with 87% of its kinetic energy on Cs and 13% on O. Under 40 cm⁻¹ the fit can be off by tens of cm⁻¹, and can hide a weak instability. A mode can be low because its atoms are heavy, so these shares needn't show which atom is held most loosely.", "At 600 K its phonons are strongly damped. Heat then also shifts their frequencies, which is left out, and can change the value by a third or more.", "A separate calculation of its harmonic spectrum, by frozen waves, found no imaginary mode at its own wavevectors."]}, "run_times": {"this_property": ["Drawing of randomly displaced supercells: 1 s on 4 vCPUs (AMD EPYC).", "r²SCAN+rVV10 single point, 90 runs: from 9 s (20 atoms, 4 k-points) to 21 s (30 atoms, 6 k-points) on 4 vCPUs (AMD EPYC), summing to 23 min.", "r²SCAN+rVV10 single point, 16 runs (30 atoms): from 7 s (2×2×2 k-mesh) to 12 s (12 k-points) on 16 vCPUs (AMD EPYC), summing to 2.5 min.", "r²SCAN DFPT permittivity and Born charges with their ground state (5 atoms, 100 k-points, further k-points of its own for the field's response): 17 s on 4 vCPUs (AMD EPYC).", "phono3py and FourPhonon, phonon Boltzmann transport with three-phonon scattering and randomly sampled four-phonon processes, after a fit of force constants to given forces (5 atoms, 2,890 three-phonon q-points): 2.6 min on 16 vCPUs (Intel Xeon).", "Together these used 2.9 vCPU-hours."]}}